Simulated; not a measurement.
{"formula": "SrAu2Ga2", "space_group": "P4/nmm", "property": "Raman spectrum", "method": {"name": "harmonic modes at Γ, from force constants by perturbation theory in r²SCAN", "program": "The DFT code, with our own scripts for the modes and their symmetries", "known_error": "In our tests on 8 metals, half of 23 measured Raman lines were met within 2.1%, but three were 13 to 15% off."}, "notes": ["The lines' areas aren't calculated.", "The k-points can move a metal's low modes far: in our tests a denser mesh raised one by half in one metal, and made a large imaginary one real in another.", "The values leave out spin–orbit coupling."], "caution": "Some of these results are doubtful; see the notes after them.", "values": {"lines_allowed_by_symmetry": 10, "strongest_line_cm-1": null, "strongest_line_percent_of_area": null, "strongest_line_efficiency_1e-9_per_cm_per_sr": null, "total_efficiency_1e-9_per_cm_per_sr": null, "lines": [{"frequency_cm-1": 30, "symmetry": "Eg", "kinetic_energy_and_motion": "Au 74%, Ga 25%"}, {"frequency_cm-1": 56, "symmetry": "Eg", "kinetic_energy_and_motion": "Au 83%, Ga 17%"}, {"frequency_cm-1": 62, "symmetry": "B1g", "kinetic_energy_and_motion": "Au 100%"}, {"frequency_cm-1": 86, "symmetry": "A1g", "kinetic_energy_and_motion": "Au 93%"}, {"frequency_cm-1": 93, "symmetry": "Eg", "kinetic_energy_and_motion": "Sr 92%"}, {"frequency_cm-1": 107, "symmetry": "A1g", "kinetic_energy_and_motion": "Sr 100%"}, {"frequency_cm-1": 119, "symmetry": "B1g", "kinetic_energy_and_motion": "Ga 100%"}, {"frequency_cm-1": 167, "symmetry": "Eg", "kinetic_energy_and_motion": "Ga 79%, Au 21%"}, {"frequency_cm-1": 176, "symmetry": "Eg", "kinetic_energy_and_motion": "Ga 74%, Au 19%"}, {"frequency_cm-1": 183, "symmetry": "A1g", "kinetic_energy_and_motion": "Ga 92%"}], "optical_modes_by_where_symmetry_allows_them": {"Raman": "3A1g + 2B1g + 5Eg", "infrared": "4A2u + 4Eu"}}, "structure": {"origin_choice": 2, "cell": {"a": 4.512, "c": 10.5}, "sites": [["Sr", "2c", 0.25, 0.25, 0.2509], ["Au", "2a", 0.75, 0.25, 0], ["Au", "2c", 0.25, 0.25, 0.6286], ["Ga", "2b", 0.75, 0.25, 0.5], ["Ga", "2c", 0.25, 0.25, 0.8742]], "relaxed_in": "r²SCAN", "starting_structure": "a calculated one from the Materials Project"}, "ground_state": {"method": "r²SCAN", "program": "dft", "energy_above_hull_meV_per_atom": 0, "magnetic_order": "none"}, "notes_on_the_results": {"notes": ["In r²SCAN the crystal has no gap, so any laser would be in resonance.", "A separate calculation of its harmonic spectrum, by frozen waves, found no imaginary mode at its own wavevectors."]}, "run_times": {"this_property": ["r²SCAN DFPT Γ-point phonons with their ground state (10 atoms, 432 k-points): 8.2 min on 16 vCPUs (AMD EPYC)."]}}